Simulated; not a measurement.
{"step": "Al(N(CH3)2)F2* → Al(N(CH3)2)F* + F*", "face": "IrAl(110)", "about": "Part of a network of reactions for the thermal atomic layer deposition of IrAl on itself. The slab was cut from the crystal at rev-vdW-DF2's lattice (a = 3.006 Å), and is 6.5 Å thick, with its lowest 50% of atoms held and Al and Ir outermost. In rev-vdW-DF2 it had the lowest surface energy, by only 1 to 3%, of 8 endings of 5 low-index faces that aren't polar, each in its smallest cell, at chemical potentials midway between those of the film's equilibria with its two neighbouring solids. In rev-vdW-DF2's tests of this slab with Cl, CO and an adatom, a finer k-mesh than the energies' moved an energy of adsorption by up to 0.04 eV (2.2%), a wider cell (where the site was the same) by 0.02 eV (1.0%), and more held layers by 0.08 eV (4.1%), where the percentages are of those energies' mean size.", "method": "Plane-wave PAW DFT in our DFT code. rev-vdW-DF2 made the structures and vibrations, from starts that learned potentials proposed, and r²SCAN+rVV10, optB88-vdW and RPBE are single points on those structures. optB88-vdW is close kin to rev-vdW-DF2, so their agreement shows little, and RPBE has no dispersion, so it binds large fragments too weakly. A star marks what is adsorbed. Each fragment is alone in its cell on a clean face, where a film that grows is crowded and rough. Energies are electronic, with no zero-point energy unless they say so. The slab is Al32Ir32, with its lowest 32 atoms held, in a cell of 1.02 nm² by 25 Å, with a dipole correction. Its k-mesh is 2×2 shifted for structures and 3×3 for energies, which are extrapolated from a Gaussian smearing of 0.2 eV. Each energy had a search for lower electronic states. rev-vdW-DF2's also tested for a magnet, and the other methods have spin only where it found one. Wavenumbers are with the slab held still, so by the reduced mass the stretch of a bond to one of its atoms is too low, by up to about half where that atom is much the lighter. Reactants and products are each at their lowest found, and apart, from runs that aren't among those timed here. Free molecules and solids were relaxed in rev-vdW-DF2 too, in cells and meshes of their own, and each method has one cutoff for them and the slab. Atoms count as bonded within 1.22 times the sum of their covalent radii plus 0.1 Å, and hollows of different stacking aren't told apart.", "search": "The learned potential PET-MAD began 18 scans and 40 guesses with the bonds half made, and refined the lowest, which it also tried at 24 other places. Another learned potential climbed from 32 copies of the lowest tops. DFT tried 3 of the lowest paths, and a lower one may exist. Moves between sites and conformers are taken to be faster than the step. One calculator jumped between all these structures, which is the likely cause of any warning on its trajectory's energy.", "known_errors": ["Against 15 barriers of small molecules on Ru, Rh, Ir and NiAl, derived from measurements (three are those of functionals that match molecular beams, one of them RPBE), the mean absolute error was 0.41 eV (46% of the mean size) in rev-vdW-DF2, 0.50 (55%) in r²SCAN+rVV10, 0.35 (39%) in optB88-vdW and 0.16 (18%) in RPBE. On average rev-vdW-DF2 put the 7 from the gas 0.56 eV (77%) too low, the 5 splittings on the surface 0.29 eV (31%) too low and the 3 recombinations 0.28 eV (22%) too high. In rev-vdW-DF2, 29 differences between them of over 0.2 eV (0.87 on average) were 58% off, and 86% had the right sign. So rev-vdW-DF2 missed our pass mark (0.2 eV and 25%, with differences under 50% off and 85% right in sign). RPBE met it. Trends between faces are barely tested. No measured case had a halogen, a precursor or a large ligand, or was on Mo or a silicide.", "In all 26 whole reactions that were checked against tabulated enthalpies (of metal halides, carbonyls and RuO₄), all four methods put the way from the gaseous precursor to the film too far uphill, by a mean 1.6 to 1.9 eV a molecule (47% to 57% of the mean size). Their spread doesn't show this error, and how it's shared among the steps is unknown.", "A random 162 steps were searched again on PET-MAD alone, about three times as hard and from another seed. In rev-vdW-DF2 its top was over 0.1 eV lower (about 14% of a typical barrier) in 24, and that much higher in 11. Only 10 of the lower ones were converged saddles that lead to the products, and those were at most 0.5 eV lower.", "As a test of the program alone, VASP made r²SCAN+rVV10 single points on the same structures for 1099 steps of smaller fragments without spin. Its barriers differed from our DFT code's by a mean 0.004 eV (0.6% of their mean size), and by at most 0.03."], "outcome": "The top is a saddle that was converged on DFT's forces, with a negative curvature along its mode. DFT relaxations from its two sides gave the structures before and after it. Those could stop at 0.05 eV/Å, so either may be a shelf and no true minimum.", "top_above_the_reactants_eV": {"rev-vdW-DF2": 0.9, "r²SCAN+rVV10": 1.0, "optB88-vdW": 0.9, "RPBE": 0.81, "range": "0.19 eV, 21% of their mean size (0.10 eV without RPBE)"}, "top_above_the_free_molecule_eV": {"rev-vdW-DF2": -1.72, "r²SCAN+rVV10": -1.9, "optB88-vdW": -1.83, "RPBE": -0.66, "range": "1.24 eV, 81% of their mean size (0.18 eV without RPBE)", "signs": "agree"}, "reaction_energy_eV": {"rev-vdW-DF2": 0.75, "r²SCAN+rVV10": 0.87, "optB88-vdW": 0.75, "RPBE": 0.59, "range": "0.28 eV, 38% of their mean size (0.12 eV without RPBE)", "signs": "agree"}, "rates": {"about": "By transition-state theory, at kT/h over the highest in free energy of the top and the two sides, with no tunnelling, diffusion or count of equivalent paths. Where two fragments meet, a constant is per site, and is to be multiplied by both coverages. The adsorbate's atoms vibrate harmonically on a rigid slab, with imaginary modes and those under 50 cm⁻¹ raised to that, which understates the entropy of what is loosely bound.", "°C": [200, 300, 400], "forward": {"rev-vdW-DF2_zero_point_change_to_the_top_eV": -0.02, "rev-vdW-DF2_prefactor_over_the_top_at_300_°C_per_s": "1.1e+13", "log10_rate_constant_per_s": {"rev-vdW-DF2": [3.6, 5.3, 6.5], "r²SCAN+rVV10": [2.5, 4.4, 5.7], "optB88-vdW": [3.6, 5.3, 6.5], "RPBE": [4.6, 6.1, 7.1], "range": [2.1, 1.7, 1.4], "range_without_RPBE": [1.1, 0.9, 0.8]}}, "backward": {"rev-vdW-DF2_zero_point_change_to_the_top_eV": 0.01, "rev-vdW-DF2_prefactor_over_the_top_at_300_°C_per_s": "1.4e+12", "log10_rate_constant_per_s": {"rev-vdW-DF2": [10.5, 10.8, 11.0], "r²SCAN+rVV10": [10.7, 10.9, 11.1], "optB88-vdW": [10.5, 10.8, 11.0], "RPBE": [9.7, 10.2, 10.5], "range": [1.0, 0.7, 0.6], "range_without_RPBE": [0.2, 0.1, 0.1]}}, "from_the_gas": {"about": "Of an ideal gas that is trapped at every collision, and then either leaves or takes this step, on 15 sites a nm².", "collisions_per_site_and_s_at_10_Pa": [7700.0, 7000.0, 6500.0], "log10_chance_per_collision": {"rev-vdW-DF2": [0.0, 0.0, 0.0], "r²SCAN+rVV10": [0.0, 0.0, 0.0], "optB88-vdW": [0.0, 0.0, 0.0], "RPBE": [-0.1, -0.4, -1.0], "range": [0.1, 0.4, 1.0], "range_without_RPBE": [0.0, 0.0, 0.0]}}}, "in_rev-vdW-DF2": {"apart": {"Al(N(CH3)2)F2*": "Al to 2 Al and 1 Ir; N to 1 Al; F to 1 Al", "Al(N(CH3)2)F*": "Al to 2 Al and 2 Ir; N to 1 Al", "F*": "F to 1 Al"}, "along_the_path": {"before": {"eV_against_the_top_on_the_structures_mesh": -0.88, "parting_Al1–F12_Å": 1.82, "bonded": "Al to 2 Al and 1 Ir; N to 1 Al; F to 1 Al"}, "top": {"eV_against_the_top_on_the_structures_mesh": 0.0, "parting_Al1–F12_Å": 3.39, "bonded": "Al to 2 Al and 2 Ir; N to 1 Al; F to 1 Al"}, "after": {"eV_against_the_top_on_the_structures_mesh": -0.09, "parting_Al1–F12_Å": 4.75, "bonded": "Al to 2 Al and 2 Ir; N to 1 Al; F to 1 Al"}}, "at_the_top": {"bonds_to_the_slab_Å": {"Al1–Ir(s)": [2.41, 2.99], "Al1–Al(s)": [2.72, 3.14], "N6–Al(s)": [2.05], "F12–Al(s)": [1.71]}, "own_bonds_Å": {"Al1–N6": 1.93, "C2–N6": 1.49, "N6–C7": 1.49, "Al1–F11": 1.67}, "bader_charge_e": -0.39, "bader_charges_e": {"Al1": 2.22, "C2": 0.27, "N6": -1.51, "C7": 0.28, "F11": -0.88, "F12": -0.89}, "work_function_eV": {"clean": 5.22, "with_it": 5.3}, "d_band_centre_of_the_bonded_atoms_when_clean_eV": -1.69, "largest_move_of_a_slab_atom_Å": 0.42, "wavenumbers_cm-1": "53i 76 86 95 107 133 161 166 202 224 242 258 290 376 462 527 532 801 883 1011 1077 1083 1138 1211 1385 1418 1428 1433 1451 1456 2896 2916 2962 2973 2983 3060", "structure_Å": "Al1 0.00 0.00 2.01; C2 2.52 0.72 3.00; H3 3.61 0.62 2.88; H4 2.20 1.65 2.52; H5 2.28 0.78 4.07; N6 1.83 -0.46 2.40; C7 2.20 -1.65 3.21; H8 3.29 -1.78 3.18; H9 1.72 -2.55 2.82; H10 1.89 -1.50 4.25; F11 -0.79 0.66 3.32; F12 -0.07 -3.39 2.09; Al(s) -1.59 1.74 -0.06; Al(s) 2.06 -0.72 0.38; Ir(s) 1.03 1.73 -0.21; Ir(s) -0.67 -0.72 -0.20; Al(s) 0.15 -3.13 0.41"}}, "notes": ["No barrier was sought between the gas and its adsorbed state."], "run_times": ["a search for a fragment's poses with the learned potential PET-MAD (76 atoms): 313 s on 16 vCPUs (AMD EPYC).", "a search for a step's saddles with the learned potential PET-MAD (76 atoms): 1,001 s on 16 vCPUs (Intel Xeon).", "rev-vdW-DF2 search for a saddle and its ends in our DFT code, with the learned potential PET-MAD choosing the steps, 2 runs (76 atoms): 127 to 517 s each on 16 vCPUs (AMD EPYC, Intel Xeon).", "rev-vdW-DF2 relaxation of a slab in our DFT code (64 atoms): 18 s on 16 vCPUs (AMD EPYC).", "rev-vdW-DF2 single point on a slab in our DFT code, with a search for lower electronic states, 3 runs (64 to 76 atoms): 13 to 537 s each on 16 vCPUs (AMD EPYC, Intel Xeon).", "r²SCAN+rVV10 single point on a slab in our DFT code, with a search for lower electronic states, 2 runs (64 to 76 atoms): 79 to 112 s each on 16 vCPUs (AMD EPYC).", "optB88-vdW single point on a slab in our DFT code, with a search for lower electronic states, 2 runs (64 to 76 atoms): 30 to 39 s each on 16 vCPUs (AMD EPYC).", "RPBE single point on a slab in our DFT code, with a search for lower electronic states, 2 runs (64 to 76 atoms): 19 to 34 s each on 16 vCPUs (AMD EPYC).", "searches for saddles and their ends with a learned potential, and not DFT (76 atoms): 22 s on one shared H100.", "rev-vdW-DF2 force constants of an adsorbate by finite differences in our DFT code, 2 runs (76 atoms): 384 to 444 s each on 16 vCPUs (AMD EPYC)."]}